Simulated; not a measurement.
{"formula": "VOCl3", "space_group": "Pnma", "property": "relaxed structure and formation energy", "method": {"name": "r²SCAN+rVV10", "program": "dft", "known_error": "On crystals of molecules or chains in our tests, it missed measured formation enthalpies by 0.07 eV per atom and volumes by 3% on average. Its competing phases and elements may have used any of our builds. Put on one zero, their energies agreed within 0.13 meV per atom in nine of ten, but about one magnetic run in fifty ended in another state."}, "notes": ["The hull is built from a list of measured and predicted phases of these elements, in the same method. Most of those were relaxed by a learned potential and then loosely by DFT, which in a few left the potential's cell as it was.", "In our tests the cohesive energies of 22 transition metals missed by 0.4 eV per atom on average, and a compound carries its elements' errors in proportion.", "The cohesive energy is relative to free atoms, and not to free molecules.", "A label such as Cl1 counts that element's sites, in the structure's order.", "The formation energy is relative to bcc V, O₂ molecules and Cl₂ molecules.", "In a crystal of molecules, the gap in r²SCAN+rVV10 was typically 35 to 45% narrower than by G₀W₀ in our tests."], "values": {"formation_energy_eV_per_atom": -1.688, "energy_above_hull_meV_per_atom": 7, "cohesive_energy_eV_per_atom": 4.03, "band_gap_eV": 2.84, "gap_is_direct": true, "least_direct_gap_eV": 2.84, "density_g_per_cm3": 2.33, "volume_Å3_per_atom": 24.72, "magnetic_order": "none", "dimensions_of_bonding": 0, "is_polar": false, "nearest_neighbours_Å": {"V–O": 1.56, "V–Cl": 2.13}, "neighbours": {"V": "1 O at 1.56 Å and 3 Cl (2 at 2.13 and 1 at 2.14 Å) [VOCl₃ tetrahedron]", "O": "1 V at 1.56 Å", "Cl1": "1 V at 2.14 Å", "Cl2": "1 V at 2.13 Å"}, "lowest_mixture_of_other_formulas": [{"formula": "VOCl2", "space_group": "Imm2", "share_of_atoms": 0.8, "formation_energy_eV_per_atom": -1.988, "structure_is_from": "the Materials Project"}, {"formula": "Cl2", "space_group": "Cmce", "share_of_atoms": 0.2, "formation_energy_eV_per_atom": -0.207, "structure_is_from": "the Materials Project"}], "energy_above_that_mixture_meV_per_atom": -56}, "structure": {"cell": {"a": 4.828, "b": 9.109, "c": 11.241}, "sites": [["V", "4c", 0.1331, 0.25, 0.0448], ["O", "4c", 0.3094, 0.25, 0.4513], ["Cl", "4c", 0.2557, 0.25, 0.8623], ["Cl", "8d", 0.2294, 0.5555, 0.6327]], "relaxed_in": "r²SCAN+rVV10", "before_relaxation": {"source": "a calculated one from the Materials Project", "space_group": "Pnma", "cell": {"a": 4.964, "b": 9.377, "c": 11.533}, "sites": [["V", "4c", 0.1424, 0.25, 0.0459], ["O", "4c", 0.3231, 0.25, 0.4494], ["Cl", "4c", 0.2584, 0.25, 0.8674], ["Cl", "8d", 0.2231, 0.5611, 0.6315]]}}, "notes_on_the_results": {"notes": ["DFT reaches this structure both by itself and after a learned potential has taken the relaxation's first steps. No distortion of lower symmetry was looked for, except any that an order of spins or orbitals brings, so the crystal may be unstable against one.", "The strongest bonds, judged by their lengths, form separate VOCl₃ groups, and the shortest contact between those is V–O at 3.27 Å.", "The crystal lies 7 meV per atom above another structure of this formula, one built by analogy with a form of NbOCl₃, in space group P-42_1m. That structure has a formation energy of −1.694 eV per atom and 20.8 Å³ per atom, and is listed with 20 atoms in its primitive cell. On its own mesh of k-points, that structure's gap is 2.0 eV in r²SCAN+rVV10.", "No moments survive from a start with parallel spins.", "The band gap is direct, at a point near k = (0.43, 0, 0). Here k is in the reciprocal axes of the conventional cell."]}, "run_times": {"relaxation_and_ground_state": ["r²SCAN+rVV10 single point, 2 runs (20 atoms, 16 k-points, spin-polarised): 18 to 28 s each on 4 vCPUs (AMD EPYC).", "r²SCAN+rVV10 relaxation, 4 runs (20 atoms): from 8 s (24 k-points, 2 steps) to 16 s (16 k-points, 9 steps) on 16 vCPUs (AMD EPYC), summing to 43 s.", "r²SCAN+rVV10 single point with band energies, 2 runs (20 atoms, 24 k-points): 9 s (bands at 13 k-points) and 11 s (bands at 55 k-points) on 16 vCPUs (AMD EPYC).", "r²SCAN+rVV10 single point with band energies (20 atoms, 24 k-points, bands at 6 k-points): 11 s on 4 vCPUs (AMD EPYC).", "Together these used 21 vCPU-minutes."]}}